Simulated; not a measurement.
{"formula": "ZnGeO3", "space_group": "R-3", "property": "dielectric response", "method": {"name": "r²SCAN perturbation theory, at 0 K", "program": "dft", "known_error": "In our tests against measurements, in r²SCAN, electronic permittivities of main-group and closed-shell compounds were typically 4% too high (65 crystals), and static ones under 20 were 4% off (85, mostly measured at room temperature)."}, "notes": ["The indices and the reflectance, at normal incidence, hold well below the gap and above the vibrations, and the polarisability is by Clausius and Mossotti's relation. A single permittivity is a mean over directions, and the single index and the reflectance follow from the mean electronic permittivity. The principal indices are listed lowest first, and the birefringence is their spread.", "Tensors have x along a and y in the plane of a and b, and a Born tensor is that of the atom at its site's listed position, with a row for each direction of the field.", "The listed frequencies are harmonic, at Γ and transverse, with each degenerate set given once. Stability away from Γ wasn't calculated.", "The remaining notes are on the crystal's structure and ground state.", "The gap in r²SCAN is typically 20 to 30% too narrow, by our tests."], "caution": "The crystal's structure or ground state is in some doubt; see the notes after the results.", "values": {"static_permittivity": 14.1, "electronic_permittivity": 4.01, "ionic_permittivity": 10.1, "refractive_index": 2.0, "principal_refractive_indices": [1.975, 2.017, 2.017], "birefringence": 0.042, "reflectance_below_the_gap": 0.112, "electronic_polarisability_Å3_per_formula_unit": 5.9, "static_permittivity_tensor": [[11.9, 0, 0], [0, 11.9, 0], [0, 0, 18.6]], "electronic_permittivity_tensor": [[4.07, 0, 0], [0, 4.07, 0], [0, 0, 3.9]], "born_charges_e": [{"site": "Zn", "mean": 2.43, "tensor": [[2.35, 0.04, 0], [-0.04, 2.35, 0], [0, 0, 2.59]]}, {"site": "Ge", "mean": 3.92, "tensor": [[4.16, -0.05, 0], [0.05, 4.16, 0], [0, 0, 3.42]]}, {"site": "O", "mean": -2.11, "tensor": [[-2.27, -0.21, 0.28], [-0.22, -2.07, -0.24], [0.39, -0.27, -2.0]]}], "infrared_active_frequencies_cm-1": [170, 201, 346, 422, 484, 534, 570, 654], "permittivity_that_each_adds": [3.97, 0.69, 2.41, 0.25, 2.09, 0.66, 0.04, 0.01], "other_optical_frequencies_cm-1": [132, 184, 215, 301, 359, 440, 451, 599, 701, 708], "highest_polar_longitudinal_frequency_cm-1": 709}, "structure": {"cell": {"a": 4.966, "c": 13.853}, "sites": [["Zn", "6c", 0, 0, 0.1326], ["Ge", "6c", 0, 0, 0.3437], ["O", "18f", 0.015, 0.3766, 0.9237]], "relaxed_in": "r²SCAN", "starting_structure": "a calculated one from the Materials Project"}, "ground_state": {"method": "r²SCAN", "program": "dft", "energy_above_hull_meV_per_atom": 16, "magnetic_order": "none"}, "notes_on_the_results": {"notes": ["Of the 10.1 that the ions add to the mean permittivity, 3.97 comes from the vibration at 170 cm⁻¹ (kinetic energy 58% Zn and 35% O), 2.41 from that at 346 cm⁻¹ (83% O and 16% Ge) and 2.09 from that at 484 cm⁻¹ (84% O and 14% Ge). The polar vibrations' mean frequency, weighted by what each adds and taken over inverse squares, is 232 cm⁻¹.", "The lowest optical vibration's kinetic energy is 89% Zn, and the highest one's 100% O.", "The structure's symmetry forbids piezoelectricity.", "The remaining notes are on the crystal's structure and ground state.", "Learned potentials relaxed some other structures of this formula and put them higher, and DFT didn't calculate them, so one may still be lower."]}, "run_times": {"this_property": ["r²SCAN DFPT Γ-point phonons, permittivity and Born charges with their ground state (10 atoms, 98 k-points, 128-point k-mesh for the field's response in a reduced basis): 3.3 min on 16 vCPUs (Intel Xeon)."]}}